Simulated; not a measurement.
{"material": "amorphous Dy₀.₇Mg₀.₃O₁.₃₅ on GaN", "family": "amorphous insulators on GaN and silicon carbide", "design": {"channel": "GaN", "host": "Dy", "guest": "Mg", "share": 0.3, "nitrogen": 0}, "what": "band alignment of amorphous Dy₀.₇Mg₀.₃O₁.₃₅ on GaN(0001)", "method": "The line-up is the mean of 10 stacks in r²SCAN, and the insulator's edges are the median of 6 vibrating cells in dielectric-dependent PBE0. All were quenched with the learned potential PET-MAD. The channel's edges are HSE06's, with spin–orbit coupling. The code is our DFT code, but for the channel's lattice and spin–orbit shift and the permittivity, which are VASP's. The interfaces are abrupt, with no interlayer. A stack has a gap if r²SCAN gives it over 0.3 eV at its one k-point. The others are averaged in, and the barriers are unsound if they are the majority. The optical permittivity is from r²SCAN in VASP.", "check_against_measurements": {"summary": "Barriers for holes were compared with 18 photoemission values from three groups, mostly of simple oxides on GaN. A change of insulator within one group's values was 0.63 eV off, against 1.03 eV for predicting no change, but among the metal oxides alone it was hardly better than predicting no change. Barriers for electrons failed the same check (1.6 eV off, no better than no change), and oxynitrides, the interface's own dipole and the other properties are unchecked.", "properties": {"barrier for holes": {"bar": "missed, with an error in a change of 0.63 eV, where 0.5 was allowed and predicting no change gives 1.03", "least_change_taken_as_resolved": "0.65 eV"}}, "failed": {"barrier for electrons": "an error in a change of 1.63 eV, against a bar of 0.50 and 1.60 for predicting no change"}}, "known_limit": "Against 12 measured cases on GaN and SiC, ten of this method's conduction edges were within about 0.8 eV, as often high as low. MgO's was about 3 eV too low, and that of an oxide of Al and Ti 1.5 eV too high. So a change in the barrier for electrons between insulators was no better than predicting none. Where our DFT code holds a lanthanide's 4f shell in the core, it uses pslibrary's PAW files with an added f projector. That projector was set by agreement with VASP, so a repeat in VASP isn't wholly independent.", "caveats": ["The learned potential treated Dy as Y. DFT has Dy with its 4f shell in the core, so the edges leave out any 4f levels.", "By our own rule, a cell is partly crystallised if its cations' strongest Bragg peak is over half a perfect crystal's. Glassy ones have 0.15 to 0.4 of it, and some lie between.", "The hybrid's gaps of these glasses can miss those of real films by about 2 eV either way. Silica's is 9.9 eV against a measured 8.9 (Afanas'ev and Stesmans, 2000), and MgO's barriers on GaN are 2.3 eV for holes and 0.1 for electrons, against a measured 1.2 and 2.8 (Supardan and colleagues, 2019)."], "percent_of_stacks_with_a_gap": 100.0, "channel_gap_ev": 3.154, "values": {"electron_barrier_ev": 1.372, "hole_barrier_ev": 1.052, "insulator_gap_ev": 5.577, "density_g_cm3": 7.067, "optical_permittivity": 3.614}, "standard_errors_of_sampling": {"electron_barrier_ev": 0.124, "hole_barrier_ev": 0.1, "insulator_gap_ev": 0.088, "density_g_cm3": 0.047, "optical_permittivity": 0.015}, "partly_crystallised_but_counted_with_the_rest": {"stacks": "0 of 10", "cells_of_the_glass": "1 of 6"}, "definitions": "The barrier for holes is the channel's valence edge less the insulator's, and that for electrons is the insulator's conduction edge less the channel's. By our own rule, the glass's valence edge passes over one filled level for every 20 anions, which in oxides usually puts it 0.2 to 0.7 eV under the highest, and with nitrogen can put it further. Its conduction edge passes over up to as many empty levels that are spread over fewer than ten atoms.", "run_times": ["r²SCAN and HSE06 on the channel's crystal in our DFT code (4 atoms): 11 s on 16 vCPUs (Intel Xeon).", "melt, quench and vibrations of the glass with PET-MAD, 6 runs (101 atoms): 882 to 2,712 s each on 4 vCPUs (AMD EPYC, Intel Xeon).", "r²SCAN relaxation of the glass in our DFT code, 6 runs (101 atoms): 106 to 504 s each on 16 vCPUs (AMD EPYC, Intel Xeon).", "levels of the glass in our DFT code, once with HSE06 and twice with dielectric-dependent PBE0, 6 runs (101 atoms): 203 to 520 s each on 16 vCPUs (AMD EPYC, Intel Xeon).", "melt and quench of the insulator on the channel with PET-MAD, 10 runs (285 atoms): 888 to 1,859 s each on 16 vCPUs (AMD EPYC, Intel Xeon).", "r²SCAN relaxation of the stack in our DFT code, 10 runs (375 atoms): 327 to 2,000 s each on 16 vCPUs (AMD EPYC, Intel Xeon)."]}